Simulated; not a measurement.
{"formula": "ZnS", "space_group": "P6_3mc", "property": "self-trapping of a carrier as a small polaron", "of": {"carrier": "hole"}, "method": {"name": "r²SCAN supercell at one k-point, searched from several distortions in PBEsol, with the carrier's self-interaction avoided by taking its energy from an orbital of the distorted, neutral cell and its forces from a run with a twentieth of it", "program": "VASP 6.6.1, with our DFT code for the permittivities", "known_error": "In 34 cases in oxides and halides, of which only three were free holes, it agreed with measurement on whether a carrier traps itself."}, "notes": ["The supercell has 48 atoms, and its images lie 9.8 Å apart. In that cell, at one mean-value k-point, away from Γ, VASP relaxed three starting distortions with PBEsol, in which none bound the hole, and then the likeliest of them with r²SCAN. In r²SCAN, at that k-point, the undistorted cell's highest filled orbital is 73% on S and 27% on Zn, counting only what lies within spheres about the atoms.", "A starting distortion around a single atom was calculated for S and Zn. The valence-band top is mixed with Zn's 3d levels, which r²SCAN puts too high. That favours a free hole, so a hole that would trap itself may have been missed.", "The remaining notes are on the crystal's structure and ground state.", "The gap in r²SCAN is typically 20 to 30% too narrow, by our tests."], "caution": "Some of these results are doubtful; see the notes after them.", "values": {"trapping_energy_eV": 0.0}, "structure": {"cell": {"a": 3.806, "c": 6.245}, "sites": [["Zn", "2b", "1/3", "2/3", 0], ["S", "2b", "1/3", "2/3", 0.3743]], "relaxed_in": "r²SCAN", "starting_structure": "a measured one from the Crystallography Open Database"}, "ground_state": {"method": "r²SCAN", "program": "our DFT code", "energy_above_hull_meV_per_atom": 0, "magnetic_order": "none"}, "notes_on_the_results": {"notes": ["No self-trapped hole was found. From the likeliest starting structure it spread too far to count as localised in both functionals, even when the forces that it exerts on the atoms were artificially increased. So the trapping energy is given as 0. A large polaron, wider than the cell, isn't ruled out.", "Another form of this crystal is 3 meV per atom lower, so this one may be unstable to a distortion that this supercell can't hold."]}, "run_times": {"this_property": ["Our DFT code, r²SCAN single point (4 atoms, 144 k-points): 4 s on 4 vCPUs (Intel Xeon 6975P-C).", "Our DFT code, r²SCAN DFPT Γ-point phonons, permittivity and Born charges with their ground state (4 atoms, 245 k-points, further k-points of its own for the field's response): 39 s on 4 vCPUs (Intel Xeon Platinum 8488C).", "pydefect, finite-size charge corrections: 4 s on 4 vCPUs (AMD EPYC)."]}}